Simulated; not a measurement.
{"formula": "Pu", "space_group": "P2_1/m", "property": "altermagnetism and spin splitting", "method": {"name": "r²SCAN", "program": "dft", "known_error": "Its classing of a given order agreed with a second analysis for all 137 antiferromagnets in our tests, so it is as sure as the calculated order and structure."}, "notes": ["These values belong to the calculated collinear order, which may well not be the real one, and another order would have others.", "The values leave out spin–orbit coupling.", "The remaining notes are on the crystal's structure and ground state.", "A partly filled 5f shell has several states in r²SCAN, and a calculation can end in one that is up to 0.1 eV per atom above the lowest, with another gap and another ranking of the magnetic orders. In our tests, r²SCAN's volumes for metals with moments on plutonium ran from 6% too small to 10% too large.", "The moments on plutonium are the spins alone, without the orbital moment, which opposes the spin and is usually as large or larger. The real moments on plutonium, and their order, may be quite different, and in many such metals they vanish. With five 5f electrons plutonium's real moment is about 1 μB at most, and with six it is zero, so a larger spin here doesn't mean a larger real moment.", "DFT can miss strong correlation in the 5f bands of plutonium, so the real states at the Fermi level may be quite different.", "r²SCAN can give a metal moments that are too large, or that the real one lacks, and can choose the wrong order."], "caution": "The crystal's structure or ground state is in some doubt; see the notes after the results.", "values": {"is_altermagnet": false, "largest_spin_moment_within_a_sphere_μB": 4.97}, "structure": {"cell": {"a": 6.382, "b": 4.72, "c": 13.307, "beta": 103.68}, "sites": [["Pu", "2e", -0.2218, 0.25, 0.3119], ["Pu", "2e", 0.0333, 0.25, 0.8091], ["Pu", "2e", 0.1542, 0.25, 0.0636], ["Pu", "2e", 0.4084, 0.25, 0.5629], ["Pu", "2e", 0.2774, 0.25, 0.3127], ["Pu", "2e", 0.6514, 0.25, 0.064], ["Pu", "2e", 0.5363, 0.25, 0.8145], ["Pu", "2e", 0.9032, 0.25, 0.5597]], "relaxed_in": "r²SCAN", "starting_structure": "a measured one from the Crystallography Open Database"}, "ground_state": {"method": "r²SCAN", "program": "dft", "energy_above_hull_meV_per_atom": 0, "magnetic_order": "antiferromagnetic"}, "notes_on_the_results": {"notes": ["In the calculated order, spins are parallel out to 3.17 Å, and opposed in all of the Pu2–Pu7 pairs at 3.19 Å and in none of the Pu1–Pu5 pairs at 3.20 Å. An element's sites are numbered as they come in the structure. The real crystal's pattern can be another.", "It isn't an altermagnet, since an inversion takes one spin's atoms to the other's, which makes the two spins' bands the same at every k-point. None of the orders that were searched is one.", "The remaining notes are on the crystal's structure and ground state.", "The crystal's relaxation moved far from the starting structure.", "Its volume ends 21% larger and its cell's c ends 21% longer than in the measured structure from which it began, which is beyond the usual error.", "The crystal's structure is within 0.1 Å of space group I4/mmm."]}}